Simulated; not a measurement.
{"formula": "CuTaS3", "space_group": "Pnma", "property": "surface energy and band edges", "of": {"face": "(1 0 1)", "termination": "Cu, with S at 0.80 Å beneath it as cut"}, "method": {"name": "r²SCAN on a slab, with HSE06 for the band edges that are marked so", "program": "dft", "known_error": "In our tests on ten faces, ionisation energies were on average 0.4 eV off in HSE06 and 0.8 in r²SCAN, and up to 1.1 and 1.7 too low (MgO), and seven faces' affinities 0.3 and 0.4 eV off on average, and up to 0.9 and 1.2; the surface energy is untested."}, "notes": ["The band edges are the crystal's own, and leave out the face's states in the gap.", "The cut isn't flat, but goes round some atoms.", "The cut breaks 3.7 Cu–S (2.28 Å) bonds per nm², for the two new faces together.", "The slab is bare and stoichiometric. A learned potential (PET-OMat) chose its cut and starting positions, from which r²SCAN relaxed it, with its middle held. A reconstruction may have been missed.", "The values leave out spin–orbit coupling.", "The remaining notes are on the crystal's structure and ground state.", "r²SCAN puts Cu's and Ag's filled d levels too high, so such a compound's gap is typically 0.6 to 1.1 eV too narrow, and can close."], "values": {"surface_energy_J_per_m2": 0.31, "ionisation_energy_eV": 5.33, "electron_affinity_eV": 4.72, "ionisation_energy_hse06_eV": 5.71, "electron_affinity_hse06_eV": 4.56, "gap_at_face_eV": 0.28, "empty_surface_states_below_conduction_bottom_eV": 0.34, "tensile_surface_stress_averaged_over_directions_N_per_m": 0.0, "outer_atoms_move_out_from_slab_middle_A": {"Cu": -0.26}}, "structure": {"cell": {"a": 9.555, "b": 3.509, "c": 11.871}, "sites": [["Cu", "4c", 0.2289, 0.25, 0.2138], ["Ta", "4c", 0.3937, 0.25, 0.8679], ["S", "4c", 0.2765, 0.25, 0.4011], ["S", "4c", 0.4196, 0.25, 0.0985], ["S", "4c", 0.4164, 0.25, 0.6765]], "relaxed_in": "r²SCAN", "starting_structure": "a measured one from the Crystallography Open Database", "slab": {"atoms": 60, "thickness_A": 22.3, "surface_cell": {"a": 3.51, "b": 15.24, "gamma": 90.0}}}, "ground_state": {"method": "r²SCAN", "program": "dft", "energy_above_hull_meV_per_atom": 0, "magnetic_order": "none"}, "run_times": {"this_property": ["The learned potential PET-OMat, first guess at the structure, which DFT may not use (20 atoms): 9 s on 4 vCPUs (AMD EPYC).", "The learned potential PET-OMat, screening and relaxations of candidate slabs, 3 runs (at most 128 atoms): from 88 s (1 face) to 7.4 min (15 faces) on 16 vCPUs (AMD EPYC), summing to 12 min.", "r²SCAN relaxation in a fixed cell, 10 runs (cell with vacuum): from 13 s (20 atoms, 21 k-points, 6 steps) to 2.3 min (80 atoms, 22 k-points, 6 steps) on 16 vCPUs (AMD EPYC), summing to 11 min.", "r²SCAN single point, 4 runs (20 atoms): from 15 s (10 k-points, cell with vacuum) to 25 s (80 k-points) on 4 vCPUs (AMD EPYC), summing to 81 s.", "r²SCAN single point, 11 runs: from 13 s (40 atoms, 16 k-points, cell with vacuum) to 2.4 min (80 atoms, 48 k-points, cell with vacuum) on 16 vCPUs (AMD EPYC), summing to 10 min.", "r²SCAN single point with band energies, 4 runs (cell with vacuum): from 29 s (40 atoms, 24 k-points, bands at 23 k-points) to 4.5 min (80 atoms, 48 k-points, bands at 16 k-points) on 16 vCPUs (AMD EPYC), summing to 9.2 min.", "r²SCAN single point with band energies, 2 runs (20 atoms, 48 k-points, bands at 1 k-point): 17 to 19 s each on 4 vCPUs (AMD EPYC).", "HSE06 single point with band energies (20 atoms, 48 k-points, bands at 3 k-points): 35 s on 32 vCPUs (AMD EPYC).", "HSE06 single point, 4 runs (cell with vacuum): from 30 s (20 atoms, 10 k-points) to 4.7 min (60 atoms, 6 k-points) on 16 vCPUs (AMD EPYC), summing to 11 min.", "Together these used 15 vCPU-hours.", "These runs were for 4 cuts of its faces together."]}}